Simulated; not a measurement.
{"formula": "Bi2GeTe4", "space_group": "R-3m", "property": "core-level binding energy in X-ray photoemission", "of": {"line": "Bi 4f7/2"}, "method": {"name": "HSE06 without the valence electrons' spin–orbit coupling, with a core electron taken out of one atom in a supercell of 63 atoms, and the valence electrons relaxed (ΔSCF)", "program": "dft", "known_error": "In our tests without moments, this calculation in HSE06 put 15 measured lines of elements past Ti too low by 0.4 to 2.8 eV, so only differences between one element's crystals should be set against measurements."}, "notes": ["The hole leaves the supercell charged. The DFT code adds 0.05 eV for its periodic images, with the electrons' permittivity of 22.0 to 33.1 that it gives in r²SCAN.", "Counted from the valence band's top, an energy tells as much of that top as of the atom's charge, and a spectrum that is counted from the Fermi level would lie higher.", "If the valence band's top is mainly of the p states of Te, spin–orbit coupling would raise it, and the energy with it, by tenths of an eV.", "The energies are the calculation's own, with no measured line to set their scale. In the supercell, the DFT code's search for a lower state of the electrons was off. Satellites, vibrations and surfaces are left out.", "The remaining notes are on the crystal's structure and ground state.", "Without spin–orbit coupling, the gap in r²SCAN+rVV10 of a compound of Pb, Bi or Po can be far wider than the real one, as it is in PbTe and Bi₂Te₃.", "With spin–orbit coupling a gap in r²SCAN+rVV10 is usually too narrow, so it needn't be nearer the real one than the gap without."], "structure": {"cell": {"a": 4.335, "c": 41.922}, "sites": [["Bi", "6c", 0, 0, 0.4225], ["Ge", "3a", 0, 0, 0], ["Te", "6c", 0, 0, 0.1308], ["Te", "6c", 0, 0, 0.294]], "relaxed_in": "r²SCAN+rVV10", "starting_structure": "a calculated one from the Materials Project"}, "values": {"binding_energy_from_the_valence_band_top_eV": 156.16, "counted_from": "the valence band's top"}, "ground_state": {"method": "r²SCAN+rVV10", "program": "dft", "energy_above_hull_meV_per_atom": 22, "magnetic_order": "none"}, "notes_on_the_results": {"notes": ["The same calculation in plain r²SCAN gives 157.50 eV. Part of that difference is the core's own, and alike in all of the element's crystals."]}, "run_times": {"this_property": ["HSE06 single point (7 atoms, 54 k-points): 23 s on 16 vCPUs (AMD EPYC).", "r²SCAN DFPT permittivity and Born charges with their ground state (7 atoms, 128 k-points, 1,024-point k-mesh for the density and further k-points of its own for the field's response): 77 s on 16 vCPUs (AMD EPYC).", "pydefect, image-charge correction: 2 s on 4 vCPUs (Intel Xeon).", "HSE06 ΔSCF core-level binding energy from a ground state and a spin-polarised core-hole run (63 atoms, 6 k-points): 47 min on 32 vCPUs (AMD EPYC).", "r²SCAN+rVV10 single point (7 atoms, 54 k-points): 10 s on 4 vCPUs (AMD EPYC).", "r²SCAN single point (7 atoms, 54 k-points): 8 s on 4 vCPUs (AMD EPYC).", "r²SCAN ΔSCF core-level binding energy from a ground state and a spin-polarised core-hole run (63 atoms, 6 k-points): 4.0 min on 16 vCPUs (AMD EPYC).", "Together these used 27 vCPU-hours."]}}